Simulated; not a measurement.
{"step": "SiH2OH* → SiHOH* + H*", "face": "Ru(0001)", "about": "Part of a network of reactions for the thermal atomic layer deposition of Ru on itself. The slab was cut from the crystal at rev-vdW-DF2's lattice (a = 2.711, c = 4.276 Å), and is 6.4 Å thick, with its lowest 50% of atoms held. In rev-vdW-DF2's tests of this slab with Cl, CO and an adatom, a finer k-mesh than the energies' moved an energy of adsorption by up to 0.01 eV (0.5%), a wider cell (where the site was the same) by 0.01 eV (0.6%), and more held layers by 0.07 eV (3.3%), where the percentages are of those energies' mean size.", "method": "Plane-wave PAW DFT in our DFT code. rev-vdW-DF2 made the structures and vibrations, from starts that learned potentials proposed, and r²SCAN+rVV10, optB88-vdW and RPBE are single points on those structures. optB88-vdW is close kin to rev-vdW-DF2, so their agreement shows little, and RPBE has no dispersion, so it binds large fragments too weakly. A star marks what is adsorbed. Each fragment is alone in its cell on a clean face, where a film that grows is crowded and rough. Energies are electronic, with no zero-point energy unless they say so. The slab is Ru64, with its lowest 32 atoms held, in a cell of 1.02 nm² by 22.5 Å, with a dipole correction. Its k-mesh is 2×2 shifted for structures and 3×3 shifted for energies, which are extrapolated from a Gaussian smearing of 0.2 eV. Each energy had a search for lower electronic states. rev-vdW-DF2's also tested for a magnet, and the other methods have spin only where it found one. Wavenumbers are with the slab held still, so by the reduced mass the stretch of a bond to one of its atoms is too low, by up to about half where that atom is much the lighter. Reactants and products are each at their lowest found, and apart, from runs that aren't among those timed here. Atoms count as bonded within 1.22 times the sum of their covalent radii plus 0.1 Å, and hollows of different stacking aren't told apart.", "search": "The learned potential PET-MAD began 18 scans and 40 guesses with the bonds half made, and refined the lowest, which it also tried at 24 other places. Another learned potential climbed from 32 copies of the lowest tops. A second search began from a low pose of SiH2OH* that DFT had relaxed, and DFT also tried pulling that apart. DFT tried 3 of the lowest paths, and a lower one may exist. Moves between sites and conformers are taken to be faster than the step. One calculator jumped between all these structures, which is the likely cause of any warning on its trajectory's energy.", "known_errors": ["Against 15 barriers of small molecules on Ru, Rh, Ir and NiAl, derived from measurements (three are those of functionals that match molecular beams, one of them RPBE), the mean absolute error was 0.41 eV (46% of the mean size) in rev-vdW-DF2, 0.50 (55%) in r²SCAN+rVV10, 0.35 (39%) in optB88-vdW and 0.16 (18%) in RPBE. On average rev-vdW-DF2 put the 7 from the gas 0.56 eV (77%) too low, the 5 splittings on the surface 0.29 eV (31%) too low and the 3 recombinations 0.28 eV (22%) too high. In rev-vdW-DF2, 29 differences between them of over 0.2 eV (0.87 on average) were 58% off, and 86% had the right sign. So rev-vdW-DF2 missed our pass mark (0.2 eV and 25%, with differences under 50% off and 85% right in sign). RPBE met it. Trends between faces are barely tested. No measured case had a halogen, a precursor or a large ligand, or was on Mo or a silicide.", "A random 162 steps were searched again on PET-MAD alone, about three times as hard and from another seed. In rev-vdW-DF2 its top was over 0.1 eV lower (about 14% of a typical barrier) in 24, and that much higher in 11. Only 10 of the lower ones were converged saddles that lead to the products, and those were at most 0.5 eV lower.", "As a test of the program alone, VASP made r²SCAN+rVV10 single points on the same structures for 1099 steps of smaller fragments without spin. Its barriers differed from our DFT code's by a mean 0.004 eV (0.6% of their mean size), and by at most 0.03."], "outcome": "The top is a saddle that was converged on DFT's forces, with a negative curvature along its mode. DFT relaxations from its two sides gave the structures before and after it. Those could stop at 0.05 eV/Å, so either may be a shelf and no true minimum. The Si–H distance is already 1.94 Å in the minimum before this saddle, as such a bond is stretched in the reactant too.", "top_above_the_reactants_eV": {"rev-vdW-DF2": 0.0, "r²SCAN+rVV10": 0.01, "optB88-vdW": 0.0, "RPBE": 0.01, "range": "0.01 eV, of values near zero (0.01 eV without RPBE)"}, "reaction_energy_eV": {"rev-vdW-DF2": -0.34, "r²SCAN+rVV10": -0.34, "optB88-vdW": -0.32, "RPBE": -0.3, "range": "0.04 eV, 12% of their mean size (0.02 eV without RPBE)", "signs": "agree"}, "rates": {"about": "By transition-state theory, at kT/h over the highest in free energy of the top and the two sides, with no tunnelling, diffusion or count of equivalent paths. Where two fragments meet, a constant is per site, and is to be multiplied by both coverages. The adsorbate's atoms vibrate harmonically on a rigid slab, with imaginary modes and those under 50 cm⁻¹ raised to that, which understates the entropy of what is loosely bound.", "°C": [200, 300, 400], "forward": {"rev-vdW-DF2_zero_point_change_to_the_top_eV": -0.03, "rev-vdW-DF2_prefactor_over_the_top_at_300_°C_per_s": "6.0e+12", "log10_rate_constant_per_s": {"rev-vdW-DF2": [13.0, 13.0, 13.0], "r²SCAN+rVV10": [13.0, 13.0, 13.0], "optB88-vdW": [13.0, 13.0, 13.0], "RPBE": [13.0, 13.0, 13.0], "range": [0.0, 0.0, 0.0], "range_without_RPBE": [0.0, 0.0, 0.0]}}, "backward": {"rev-vdW-DF2_zero_point_change_to_the_top_eV": -0.01, "rev-vdW-DF2_prefactor_over_the_top_at_300_°C_per_s": "8.3e+12", "log10_rate_constant_per_s": {"rev-vdW-DF2": [9.4, 10.0, 10.5], "r²SCAN+rVV10": [9.3, 10.0, 10.5], "optB88-vdW": [9.5, 10.2, 10.6], "RPBE": [9.7, 10.3, 10.7], "range": [0.4, 0.3, 0.2], "range_without_RPBE": [0.2, 0.2, 0.1]}}}, "in_rev-vdW-DF2": {"apart": {"SiH2OH*": "Si to 3 Ru; H to 1 Ru (×2)", "H*": "H to 3 Ru", "SiHOH*": "Si to 3 Ru; H to 1 Ru"}, "along_the_path": {"before": {"eV_against_the_top_on_the_structures_mesh": 0.0, "parting_Si3–H5_Å": 1.94, "bonded": "Si to 3 Ru; H to 1 Ru (×2)"}, "top": {"eV_against_the_top_on_the_structures_mesh": 0.0, "parting_Si3–H5_Å": 2.12, "bonded": "Si to 3 Ru; H to 1 Ru (×2)"}, "after": {"eV_against_the_top_on_the_structures_mesh": -0.17, "parting_Si3–H5_Å": 2.89, "bonded": "Si to 3 Ru; H to 1 Ru; H to 3 Ru"}}, "at_the_top": {"bonds_to_the_slab_Å": {"Si3–Ru(s)": [2.34, 2.38, 2.38], "H4–Ru(s)": [1.69], "H5–Ru(s)": [1.66]}, "own_bonds_Å": {"O1–H2": 0.97, "O1–Si3": 1.64, "Si3–H4": 1.85}, "bader_charge_e": 0.26, "bader_charges_e": {"O1": -1.38, "H2": 0.59, "Si3": 1.55, "H4": -0.31, "H5": -0.19}, "work_function_eV": {"clean": 5.3, "with_it": 4.9}, "d_band_centre_of_the_bonded_atoms_when_clean_eV": -1.46, "largest_move_of_a_slab_atom_Å": 0.1, "wavenumbers_cm-1": "195i 103 132 173 225 246 282 306 386 671 775 906 1731 1812 3719", "structure_Å": "O1 0.00 0.00 3.43; H2 -0.60 -0.61 3.89; Si3 -0.02 -0.01 1.79; H4 1.47 1.08 1.75; H5 -1.66 1.33 1.66; Ru(s) -0.04 -1.55 0.03; Ru(s) -1.43 0.88 0.09; Ru(s) 1.37 0.88 0.08"}}, "doubts": ["Some of these results are doubtful; see the notes after them."], "notes_on_the_results": {"doubts": ["SiH2OH* is 0.36 eV higher in rev-vdW-DF2 in the lowest pose found with no bond past the usual limit.", "SiHOH* is 0.13 eV higher in rev-vdW-DF2 in the lowest pose found with no bond past the usual limit."]}, "run_times": ["a search for a fragment's poses with the learned potential PET-MAD (69 atoms): 216 s on 16 vCPUs (AMD EPYC).", "a search for a step's saddles with the learned potential PET-MAD, 2 runs (69 atoms): 693 to 966 s each on 16 vCPUs (AMD EPYC).", "rev-vdW-DF2 search for a saddle and its ends in our DFT code, with the learned potential PET-MAD choosing the steps, 3 runs (69 atoms): 328 to 552 s each on 16 vCPUs (AMD EPYC, Intel Xeon).", "rev-vdW-DF2 relaxation of a slab in our DFT code (64 atoms): 29 s on 16 vCPUs (AMD EPYC).", "rev-vdW-DF2 single point on a slab in our DFT code, with a search for lower electronic states, 3 runs (64 to 69 atoms): 16 to 592 s each on 16 vCPUs (AMD EPYC, Intel Xeon).", "r²SCAN+rVV10 single point on a slab in our DFT code, with a search for lower electronic states, 2 runs (64 to 69 atoms): 124 to 130 s each on 16 vCPUs (AMD EPYC).", "optB88-vdW single point on a slab in our DFT code, with a search for lower electronic states, 2 runs (64 to 69 atoms): 32 to 152 s each on 16 vCPUs (AMD EPYC, Intel Xeon).", "RPBE single point on a slab in our DFT code, with a search for lower electronic states, 2 runs (64 to 69 atoms): 24 to 58 s each on 16 vCPUs (AMD EPYC, Intel Xeon).", "searches for saddles and their ends with a learned potential, and not DFT (69 atoms): 21 s on one shared H100.", "rev-vdW-DF2 force constants of an adsorbate by finite differences in our DFT code (69 atoms): 320 s on 16 vCPUs (AMD EPYC)."]}